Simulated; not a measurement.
{"material": "amorphous Sr₀.₆La₀.₄O₀.₈₇N₀.₂₂ on GaN", "family": "amorphous insulators on GaN and silicon carbide", "design": {"channel": "GaN", "host": "Sr", "guest": "La", "share": 0.4, "nitrogen": 0.2}, "what": "one periodic stack of amorphous Sr₀.₆La₀.₄O₀.₈₇N₀.₂₂ and GaN(0001), with two interfaces", "formula": "Ga120La20Sr30H18N132O51", "method": "Quenched from the melt with the learned potential PET-MAD, and partly relaxed in r²SCAN with the channel's inner planes held. The barriers use this stack's line-up, HSE06 edges for the channel, and dielectric-dependent PBE0 edges for the vibrating glass. The channel is two mirrored halves, whose backs are capped with hydrogen and face each other across a gap.", "check_against_measurements": {"summary": "Barriers for holes were compared with 18 photoemission values from three groups, mostly of simple oxides on GaN. A change of insulator within one group's values was 0.63 eV off, against 1.03 eV for predicting no change, but among the metal oxides alone it was hardly better than predicting no change. Barriers for electrons failed the same check (1.6 eV off, no better than no change), and oxynitrides, the interface's own dipole and the other properties are unchecked.", "properties": {"barrier for holes": {"bar": "missed, with an error in a change of 0.63 eV, where 0.5 was allowed and predicting no change gives 1.03", "least_change_taken_as_resolved": "0.65 eV"}}, "failed": {"barrier for electrons": "an error in a change of 1.63 eV, against a bar of 0.50 and 1.60 for predicting no change"}}, "known_limit": "Against 12 measured cases on GaN and SiC, ten of this method's conduction edges were within about 0.8 eV, as often high as low. MgO's was about 3 eV too low, and that of an oxide of Al and Ti 1.5 eV too high. So a change in the barrier for electrons between insulators was no better than predicting none.", "caveats": ["By our own rule, a cell is partly crystallised if its cations' strongest Bragg peak is over half a perfect crystal's. Glassy ones have 0.15 to 0.4 of it, and some lie between.", "The hybrid's gaps of these glasses can miss those of real films by about 2 eV either way. Silica's is 9.9 eV against a measured 8.9 (Afanas'ev and Stesmans, 2000), and MgO's barriers on GaN are 2.3 eV for holes and 0.1 for electrons, against a measured 1.2 and 2.8 (Supardan and colleagues, 2019)."], "quench_ps": 13.8, "partly_crystallised": false, "strongest_bragg_peak_of_the_cations": 0.361, "barriers_ev": {"electrons": -0.194, "holes": -0.527}, "r2scan_gap_at_one_k_point_ev": 0.41, "largest_force_left_ev_angstrom": 0.117, "structure_from_learned_potential": {"lattice_angstrom": [[9.567, 5.524, 0.0], [-9.567, 5.524, 0.0], [0.0, 0.0, 53.392]], "sites_fractional": [["Ga", 0.0074, 0.5087, 0.5256], ["Ga", 0.1812, 0.8185, 0.5251], ["Ga", 0.9979, 0.9929, 0.5281], ["Ga", 0.1738, 0.3398, 0.5276], ["Ga", 0.345, 0.6887, 0.5241], ["Ga", 0.3279, 0.1603, 0.5264], ["Ga", 0.5224, 0.5015, 0.5268], ["Ga", 0.6677, 0.8322, 0.5244], ["Ga", 0.4765, 0.982, 0.5243], ["Ga", 0.6611, 0.3437, 0.5254], ["Ga", 0.8228, 0.6436, 0.5266], ["Ga", 0.8343, 0.1706, 0.5266], ["N", 0.1716, 0.6589, 0.5099], ["N", 0.3243, 0.9985, 0.5114], ["N", 0.1617, 0.1652, 0.5155], ["N", 0.3481, 0.5103, 0.5171], ["N", 0.5117, 0.84, 0.5106], ["N", 0.4896, 0.3259, 0.5125], ["N", 0.6744, 0.6709, 0.5125], ["N", 0.8368, 0.0018, 0.5147], ["N", 0.6565, 0.1642, 0.5169], ["N", 0.8358, 0.4919, 0.5118], ["N", 0.0014, 0.8225, 0.5174], ["N", 0.004, 0.3365, 0.5147], ["Ga", 0.1666, 0.6657, 0.4751], ["Ga", 0.3322, 0.0004, 0.476], ["Ga", 0.1659, 0.1663, 0.478], ["Ga", 0.3357, 0.5017, 0.4782], ["Ga", 0.5014, 0.8339, 0.4753], ["Ga", 0.4982, 0.332, 0.4766], ["Ga", 0.6675, 0.667, 0.4765], ["Ga", 0.8342, 0.0004, 0.4776], ["Ga", 0.6651, 0.1664, 0.478], ["Ga", 0.8342, 0.4994, 0.4762], ["Ga", 0.0002, 0.8316, 0.4784], ["Ga", 0.001, 0.3345, 0.4778], ["N", 0.0, 0.5, 0.4649], ["N", 0.1667, 0.8333, 0.4649], ["N", 0.0, 0.0, 0.4649], ["N", 0.1667, 0.3333, 0.4649], ["N", 0.3333, 0.6667, 0.4649], ["N", 0.3333, 0.1667, 0.4649], ["N", 0.5, 0.5, 0.4649], ["N", 0.6667, 0.8333, 0.4649], ["N", 0.5, 0.0, 0.4649], ["N", 0.6667, 0.3333, 0.4649], ["N", 0.8333, 0.6667, 0.4649], ["N", 0.8333, 0.1667, 0.4649], ["Ga", 0.0, 0.5, 0.4282], ["Ga", 0.1667, 0.8333, 0.4282], ["Ga", 0.0, 0.0, 0.4282], ["Ga", 0.1667, 0.3333, 0.4282], ["Ga", 0.3333, 0.6667, 0.4282], ["Ga", 0.3333, 0.1667, 0.4282], ["Ga", 0.5, 0.5, 0.4282], ["Ga", 0.6667, 0.8333, 0.4282], ["Ga", 0.5, 0.0, 0.4282], ["Ga", 0.6667, 0.3333, 0.4282], ["Ga", 0.8333, 0.6667, 0.4282], ["Ga", 0.8333, 0.1667, 0.4282], ["N", 0.1667, 0.6667, 0.4162], ["N", 0.3333, 1.0, 0.4162], ["N", 0.1667, 0.1667, 0.4162], ["N", 0.3333, 0.5, 0.4162], ["N", 0.5, 0.8333, 0.4162], ["N", 0.5, 0.3333, 0.4162], ["N", 0.6667, 0.6667, 0.4162], ["N", 0.8333, 1.0, 0.4162], ["N", 0.6667, 0.1667, 0.4162], ["N", 0.8333, 0.5, 0.4162], ["N", 0.0, 0.8333, 0.4162], ["N", 1.0, 0.3333, 0.4162], ["Ga", 0.1667, 0.6667, 0.3796], ["Ga", 0.3333, 1.0, 0.3796], ["Ga", 0.1667, 0.1667, 0.3796], ["Ga", 0.3333, 0.5, 0.3796], ["Ga", 0.5, 0.8333, 0.3796], ["Ga", 0.5, 0.3333, 0.3796], ["Ga", 0.6667, 0.6667, 0.3796], ["Ga", 0.8333, 1.0, 0.3796], ["Ga", 0.6667, 0.1667, 0.3796], ["Ga", 0.8333, 0.5, 0.3796], ["Ga", 0.0, 0.8333, 0.3796], ["Ga", 1.0, 0.3333, 0.3796], ["N", 0.0, 0.5, 0.3676], ["N", 0.1667, 0.8333, 0.3676], ["N", 0.0, 0.0, 0.3676], ["N", 0.1667, 0.3333, 0.3676], ["N", 0.3333, 0.6667, 0.3676], ["N", 0.3333, 0.1667, 0.3676], ["N", 0.5, 0.5, 0.3676], ["N", 0.6667, 0.8333, 0.3676], ["N", 0.5, 0.0, 0.3676], ["N", 0.6667, 0.3333, 0.3676], ["N", 0.8333, 0.6667, 0.3676], ["N", 0.8333, 0.1667, 0.3676], ["Ga", 0.0, 0.5, 0.3309], ["Ga", 0.1667, 0.8333, 0.3309], ["Ga", 0.0, 0.0, 0.3309], ["Ga", 0.1667, 0.3333, 0.3309], ["Ga", 0.3333, 0.6667, 0.3309], ["Ga", 0.3333, 0.1667, 0.3309], ["Ga", 0.5, 0.5, 0.3309], ["Ga", 0.6667, 0.8333, 0.3309], ["Ga", 0.5, 0.0, 0.3309], ["Ga", 0.6667, 0.3333, 0.3309], ["Ga", 0.8333, 0.6667, 0.3309], ["Ga", 0.8333, 0.1667, 0.3309], ["N", 0.1667, 0.6667, 0.3189], ["N", 0.3333, 1.0, 0.3189], ["N", 0.1667, 0.1667, 0.3189], ["N", 0.3333, 0.5, 0.3189], ["N", 0.5, 0.8333, 0.3189], ["N", 0.5, 0.3333, 0.3189], ["N", 0.6667, 0.6667, 0.3189], ["N", 0.8333, 1.0, 0.3189], ["N", 0.6667, 0.1667, 0.3189], ["N", 0.8333, 0.5, 0.3189], ["N", 0.0, 0.8333, 0.3189], ["N", 1.0, 0.3333, 0.3189], ["H", 0.3333, 1.0, 0.2998], ["H", 0.1667, 0.1667, 0.2998], ["H", 0.3333, 0.5, 0.2998], ["H", 0.5, 0.8333, 0.2998], ["H", 0.6667, 0.6667, 0.2998], ["H", 0.6667, 0.1667, 0.2998], ["H", 0.8333, 0.5, 0.2998], ["H", 0.0, 0.8333, 0.2998], ["H", 1.0, 0.3333, 0.2998], ["Ga", 0.0049, 0.5046, 0.9986], ["Ga", 0.1679, 0.8342, 0.0124], ["Ga", 0.0105, 0.0018, 0.9994], ["Ga", 0.1681, 0.3363, 0.999], ["Ga", 0.3429, 0.6938, 0.9996], ["Ga", 0.3187, 0.1569, 0.9989], ["Ga", 0.4947, 0.5084, 0.9964], ["Ga", 0.672, 0.8343, 0.0078], ["Ga", 0.4806, 0.975, 0.0008], ["Ga", 0.6508, 0.3221, 0.9966], ["Ga", 0.8362, 0.6635, 0.9985], ["Ga", 0.8298, 0.1662, 0.998], ["N", 0.1675, 0.6659, 0.0141], ["N", 0.335, 0.0036, 0.0145], ["N", 0.1649, 0.1713, 0.0131], ["N", 0.3319, 0.5126, 0.01], ["N", 0.5088, 0.8338, 0.016], ["N", 0.49, 0.3336, 0.009], ["N", 0.6689, 0.6637, 0.0109], ["N", 0.8408, 0.0031, 0.0108], ["N", 0.6549, 0.1558, 0.0094], ["N", 0.8267, 0.491, 0.0095], ["N", 0.9964, 0.8301, 0.0132], ["N", 0.9969, 0.333, 0.0104], ["Ga", 0.1666, 0.662, 0.0505], ["Ga", 0.3376, 0.0049, 0.0508], ["Ga", 0.1673, 0.168, 0.0489], ["Ga", 0.3334, 0.5014, 0.0475], ["Ga", 0.4992, 0.8331, 0.0513], ["Ga", 0.4987, 0.3336, 0.0472], ["Ga", 0.6661, 0.6631, 0.049], ["Ga", 0.8367, 0.0034, 0.0491], ["Ga", 0.6656, 0.1659, 0.0475], ["Ga", 0.8323, 0.4978, 0.0475], ["Ga", 0.9955, 0.833, 0.0502], ["Ga", 0.0002, 0.3332, 0.0478], ["N", 0.0, 0.5, 0.0606], ["N", 0.1667, 0.8333, 0.0606], ["N", 0.0, 0.0, 0.0606], ["N", 0.1667, 0.3333, 0.0606], ["N", 0.3333, 0.6667, 0.0606], ["N", 0.3333, 0.1667, 0.0606], ["N", 0.5, 0.5, 0.0606], ["N", 0.6667, 0.8333, 0.0606], ["N", 0.5, 0.0, 0.0606], ["N", 0.6667, 0.3333, 0.0606], ["N", 0.8333, 0.6667, 0.0606], ["N", 0.8333, 0.1667, 0.0606], ["Ga", 0.0, 0.5, 0.0973], ["Ga", 0.1667, 0.8333, 0.0973], ["Ga", 0.0, 0.0, 0.0973], ["Ga", 0.1667, 0.3333, 0.0973], ["Ga", 0.3333, 0.6667, 0.0973], ["Ga", 0.3333, 0.1667, 0.0973], ["Ga", 0.5, 0.5, 0.0973], ["Ga", 0.6667, 0.8333, 0.0973], ["Ga", 0.5, 0.0, 0.0973], ["Ga", 0.6667, 0.3333, 0.0973], ["Ga", 0.8333, 0.6667, 0.0973], ["Ga", 0.8333, 0.1667, 0.0973], ["N", 0.1667, 0.6667, 0.1093], ["N", 0.3333, 1.0, 0.1093], ["N", 0.1667, 0.1667, 0.1093], ["N", 0.3333, 0.5, 0.1093], ["N", 0.5, 0.8333, 0.1093], ["N", 0.5, 0.3333, 0.1093], ["N", 0.6667, 0.6667, 0.1093], ["N", 0.8333, 1.0, 0.1093], ["N", 0.6667, 0.1667, 0.1093], ["N", 0.8333, 0.5, 0.1093], ["N", 0.0, 0.8333, 0.1093], ["N", 1.0, 0.3333, 0.1093], ["Ga", 0.1667, 0.6667, 0.1459], ["Ga", 0.3333, 1.0, 0.1459], ["Ga", 0.1667, 0.1667, 0.1459], ["Ga", 0.3333, 0.5, 0.1459], ["Ga", 0.5, 0.8333, 0.1459], ["Ga", 0.5, 0.3333, 0.1459], ["Ga", 0.6667, 0.6667, 0.1459], ["Ga", 0.8333, 1.0, 0.1459], ["Ga", 0.6667, 0.1667, 0.1459], ["Ga", 0.8333, 0.5, 0.1459], ["Ga", 0.0, 0.8333, 0.1459], ["Ga", 1.0, 0.3333, 0.1459], ["N", 0.0, 0.5, 0.1579], ["N", 0.1667, 0.8333, 0.1579], ["N", 0.0, 0.0, 0.1579], ["N", 0.1667, 0.3333, 0.1579], ["N", 0.3333, 0.6667, 0.1579], ["N", 0.3333, 0.1667, 0.1579], ["N", 0.5, 0.5, 0.1579], ["N", 0.6667, 0.8333, 0.1579], ["N", 0.5, 0.0, 0.1579], ["N", 0.6667, 0.3333, 0.1579], ["N", 0.8333, 0.6667, 0.1579], ["N", 0.8333, 0.1667, 0.1579], ["Ga", 0.0, 0.5, 0.1946], ["Ga", 0.1667, 0.8333, 0.1946], ["Ga", 0.0, 0.0, 0.1946], ["Ga", 0.1667, 0.3333, 0.1946], ["Ga", 0.3333, 0.6667, 0.1946], ["Ga", 0.3333, 0.1667, 0.1946], ["Ga", 0.5, 0.5, 0.1946], ["Ga", 0.6667, 0.8333, 0.1946], ["Ga", 0.5, 0.0, 0.1946], ["Ga", 0.6667, 0.3333, 0.1946], ["Ga", 0.8333, 0.6667, 0.1946], ["Ga", 0.8333, 0.1667, 0.1946], ["N", 0.1667, 0.6667, 0.2066], ["N", 0.3333, 1.0, 0.2066], ["N", 0.1667, 0.1667, 0.2066], ["N", 0.3333, 0.5, 0.2066], ["N", 0.5, 0.8333, 0.2066], ["N", 0.5, 0.3333, 0.2066], ["N", 0.6667, 0.6667, 0.2066], ["N", 0.8333, 1.0, 0.2066], ["N", 0.6667, 0.1667, 0.2066], ["N", 0.8333, 0.5, 0.2066], ["N", 0.0, 0.8333, 0.2066], ["N", 1.0, 0.3333, 0.2066], ["H", 0.3333, 1.0, 0.2257], ["H", 0.1667, 0.1667, 0.2257], ["H", 0.3333, 0.5, 0.2257], ["H", 0.5, 0.8333, 0.2257], ["H", 0.6667, 0.6667, 0.2257], ["H", 0.6667, 0.1667, 0.2257], ["H", 0.8333, 0.5, 0.2257], ["H", 0.0, 0.8333, 0.2257], ["H", 1.0, 0.3333, 0.2257], ["O", 0.1846, 0.3621, 0.5625], ["Sr", 0.0201, 0.7881, 0.6996], ["N", 0.6649, 0.4901, 0.552], ["Sr", 0.481, 0.3028, 0.5889], ["O", 0.5816, 0.8858, 0.8403], ["La", 0.3251, 0.0857, 0.7145], ["O", 0.865, 0.6839, 0.9641], ["O", 0.0644, 0.1985, 0.6333], ["O", 0.8395, 0.9496, 0.9143], ["O", 0.8881, 0.83, 0.8599], ["O", 0.7696, 0.5473, 0.6914], ["O", 0.0823, 0.0101, 0.6788], ["Sr", 0.8645, 0.0043, 0.7455], ["O", 0.6423, 0.1637, 0.8055], ["O", 0.9806, 0.9689, 0.564], ["O", 0.4471, 0.5948, 0.7276], ["Sr", 0.8139, 0.674, 0.7673], ["Sr", 0.3084, 0.8508, 0.6438], ["Sr", 0.2538, 0.5606, 0.9475], ["O", 0.6325, 0.4143, 0.7692], ["O", 0.2468, 0.8342, 0.7179], ["Sr", 0.0831, 0.4556, 0.6418], ["N", 0.0818, 0.0103, 0.9656], ["O", 0.7426, 0.8333, 0.7792], ["Sr", 0.043, 0.9512, 0.8961], ["Sr", 0.4974, 0.3364, 0.8083], ["O", 0.9275, 0.5624, 0.8566], ["O", 0.1227, 0.8121, 0.9148], ["La", 0.7498, 0.5895, 0.8705], ["O", 0.7761, 0.9792, 0.6086], ["O", 0.8327, 0.7935, 0.7257], ["N", 0.3427, 0.8342, 0.5505], ["O", 0.4542, 0.3651, 0.634], ["Sr", 0.1194, 0.3647, 0.7608], ["Sr", 0.4543, 0.5921, 0.6442], ["La", 0.6087, 0.1874, 0.7595], ["N", 0.3905, 0.8392, 0.971], ["O", 0.0503, 0.5581, 0.9654], ["O", 0.4958, 0.5419, 0.9621], ["Sr", 0.0601, 0.8222, 0.8301], ["O", 0.0909, 0.6716, 0.6663], ["La", 0.7113, 0.1697, 0.6329], ["Sr", 0.7978, 0.3277, 0.8386], ["O", 0.08, 0.4211, 0.7181], ["N", 0.5191, 0.0885, 0.6604], ["O", 0.9868, 0.1557, 0.7845], ["Sr", 0.2414, 0.8226, 0.7638], ["Sr", 0.5867, 0.0667, 0.9497], ["O", 0.2771, 0.4218, 0.8538], ["La", 0.0969, 0.3291, 0.8835], ["Sr", 0.1573, 0.0655, 0.7784], ["Sr", 0.1722, 0.9157, 0.578], ["Sr", 0.8333, 0.4748, 0.9422], ["O", 0.6026, 0.3746, 0.8495], ["Sr", 0.3884, 0.3096, 0.944], ["Sr", 0.4248, 0.3902, 0.7485], ["O", 0.619, 0.2925, 0.9616], ["O", 0.2493, 0.466, 0.6729], ["La", 0.843, 0.4559, 0.5825], ["O", 0.717, 0.5537, 0.9116], ["N", 0.2543, 0.1195, 0.8262], ["N", 0.5717, 0.2049, 0.7145], ["O", 0.7233, 0.7228, 0.6571], ["La", 0.6027, 0.0144, 0.6972], ["N", 0.8091, 0.3868, 0.6499], ["O", 0.124, 0.4971, 0.9094], ["N", 0.1862, 0.2118, 0.9041], ["O", 0.3024, 0.6525, 0.6194], ["O", 0.3996, 0.8201, 0.7932], ["La", 0.5683, 0.3205, 0.6711], ["O", 0.366, 0.0852, 0.7593], ["La", 0.2431, 0.1549, 0.6442], ["Sr", 0.1368, 0.6737, 0.8826], ["O", 0.1808, 0.3334, 0.9641], ["La", 0.0054, 0.1411, 0.9422], ["La", 0.1222, 0.2507, 0.6952], ["O", 0.2541, 0.7819, 0.8437], ["Sr", 0.3706, 0.6411, 0.8273], ["N", 0.2398, 0.0799, 0.9657], ["La", 0.4389, 0.9704, 0.826], ["La", 0.2188, 0.5799, 0.5784], ["Sr", 0.8725, 0.9809, 0.6534], ["La", 0.8713, 0.6211, 0.6473], ["O", 0.8439, 0.1325, 0.6858], ["O", 0.8328, 0.1744, 0.561], ["O", 0.6437, 0.9992, 0.743], ["Sr", 0.3675, 0.2606, 0.868], ["O", 0.1688, 0.1938, 0.7358], ["Sr", 0.5237, 0.761, 0.7632], ["O", 0.0128, 0.4044, 0.5994], ["Sr", 0.768, 0.015, 0.8077], ["Sr", 0.7705, 0.9597, 0.8704], ["Sr", 0.7057, 0.7174, 0.9398], ["La", 0.7857, 0.7993, 0.5858], ["La", 0.132, 0.8244, 0.9557], ["O", 0.33, 0.1375, 0.5604], ["O", 0.049, 0.8137, 0.7839], ["La", 0.0042, 0.1915, 0.5878], ["O", 0.636, 0.8077, 0.5588], ["N", 0.0338, 0.5911, 0.5582], ["Sr", 0.8623, 0.3807, 0.6979], ["N", 0.3158, 0.4184, 0.7909], ["O", 0.2313, 0.9845, 0.6195], ["O", 0.4976, 0.7716, 0.6818], ["O", 0.3451, 0.2607, 0.688], ["O", 0.8165, 0.1461, 0.9631], ["La", 0.2818, 0.6332, 0.7018], ["Sr", 0.6079, 0.9996, 0.5762], ["La", 0.1467, 0.2587, 0.8211], ["O", 0.9153, 0.1887, 0.8486], ["O", 0.6383, 0.2168, 0.5968], ["O", 0.8678, 0.6575, 0.6041], ["La", 0.6514, 0.6732, 0.6994]]}, "structure_after_r2scan": {"lattice_angstrom": [[9.567, 5.524, 0.0], [-9.567, 5.524, 0.0], [0.0, 0.0, 53.392]], "sites_fractional": [["Ga", 0.0064, 0.5104, 0.5257], ["Ga", 0.1794, 0.8168, 0.5262], ["Ga", 0.9966, 0.9938, 0.5285], ["Ga", 0.1747, 0.3416, 0.5275], ["Ga", 0.345, 0.6892, 0.5237], ["Ga", 0.3249, 0.1575, 0.5269], ["Ga", 0.5214, 0.5025, 0.5266], ["Ga", 0.6667, 0.8329, 0.5247], ["Ga", 0.4749, 0.9815, 0.5241], ["Ga", 0.6601, 0.3439, 0.5255], ["Ga", 0.8216, 0.645, 0.5269], ["Ga", 0.8338, 0.1709, 0.5263], ["N", 0.1712, 0.6594, 0.51], ["N", 0.3221, 0.9972, 0.5116], ["N", 0.161, 0.1659, 0.5156], ["N", 0.3478, 0.5112, 0.5167], ["N", 0.5115, 0.8408, 0.5105], ["N", 0.4879, 0.3251, 0.5128], ["N", 0.6737, 0.672, 0.5125], ["N", 0.836, 0.002, 0.5146], ["N", 0.6556, 0.1643, 0.5168], ["N", 0.8341, 0.4928, 0.5119], ["N", 0.0008, 0.8236, 0.5177], ["N", 0.0041, 0.3377, 0.5148], ["Ga", 0.1666, 0.6661, 0.4752], ["Ga", 0.3317, 0.0003, 0.4762], ["Ga", 0.1657, 0.1663, 0.4782], ["Ga", 0.3358, 0.5019, 0.4782], ["Ga", 0.5016, 0.8341, 0.4753], ["Ga", 0.4977, 0.3317, 0.4767], ["Ga", 0.6676, 0.6675, 0.4766], ["Ga", 0.8342, 0.0003, 0.4777], ["Ga", 0.6647, 0.1664, 0.4781], ["Ga", 0.834, 0.4996, 0.4763], ["Ga", 0.0003, 0.8317, 0.4787], ["Ga", 0.0012, 0.3349, 0.4779], ["N", 0.0, 0.5, 0.4649], ["N", 0.1667, 0.8333, 0.4649], ["N", 0.0, 0.0, 0.4649], ["N", 0.1667, 0.3333, 0.4649], ["N", 0.3333, 0.6667, 0.4649], ["N", 0.3333, 0.1667, 0.4649], ["N", 0.5, 0.5, 0.4649], ["N", 0.6667, 0.8333, 0.4649], ["N", 0.5, 0.0, 0.4649], ["N", 0.6667, 0.3333, 0.4649], ["N", 0.8333, 0.6667, 0.4649], ["N", 0.8333, 0.1667, 0.4649], ["Ga", 0.0, 0.5, 0.4282], ["Ga", 0.1667, 0.8333, 0.4282], ["Ga", 0.0, 0.0, 0.4282], ["Ga", 0.1667, 0.3333, 0.4282], ["Ga", 0.3333, 0.6667, 0.4282], ["Ga", 0.3333, 0.1667, 0.4282], ["Ga", 0.5, 0.5, 0.4282], ["Ga", 0.6667, 0.8333, 0.4282], ["Ga", 0.5, 0.0, 0.4282], ["Ga", 0.6667, 0.3333, 0.4282], ["Ga", 0.8333, 0.6667, 0.4282], ["Ga", 0.8333, 0.1667, 0.4282], ["N", 0.1667, 0.6667, 0.4162], ["N", 0.3333, 1.0, 0.4162], ["N", 0.1667, 0.1667, 0.4162], ["N", 0.3333, 0.5, 0.4162], ["N", 0.5, 0.8333, 0.4162], ["N", 0.5, 0.3333, 0.4162], ["N", 0.6667, 0.6667, 0.4162], ["N", 0.8333, 1.0, 0.4162], ["N", 0.6667, 0.1667, 0.4162], ["N", 0.8333, 0.5, 0.4162], ["N", 0.0, 0.8333, 0.4162], ["N", 1.0, 0.3333, 0.4162], ["Ga", 0.1667, 0.6667, 0.3796], ["Ga", 0.3333, 1.0, 0.3796], ["Ga", 0.1667, 0.1667, 0.3796], ["Ga", 0.3333, 0.5, 0.3796], ["Ga", 0.5, 0.8333, 0.3796], ["Ga", 0.5, 0.3333, 0.3796], ["Ga", 0.6667, 0.6667, 0.3796], ["Ga", 0.8333, 1.0, 0.3796], ["Ga", 0.6667, 0.1667, 0.3796], ["Ga", 0.8333, 0.5, 0.3796], ["Ga", 0.0, 0.8333, 0.3796], ["Ga", 1.0, 0.3333, 0.3796], ["N", 0.0, 0.5, 0.3676], ["N", 0.1667, 0.8333, 0.3676], ["N", 0.0, 0.0, 0.3676], ["N", 0.1667, 0.3333, 0.3676], ["N", 0.3333, 0.6667, 0.3676], ["N", 0.3333, 0.1667, 0.3676], ["N", 0.5, 0.5, 0.3676], ["N", 0.6667, 0.8333, 0.3676], ["N", 0.5, 0.0, 0.3676], ["N", 0.6667, 0.3333, 0.3676], ["N", 0.8333, 0.6667, 0.3676], ["N", 0.8333, 0.1667, 0.3676], ["Ga", 0.0, 0.5, 0.3309], ["Ga", 0.1667, 0.8333, 0.3309], ["Ga", 0.0, 0.0, 0.3309], ["Ga", 0.1667, 0.3333, 0.3309], ["Ga", 0.3333, 0.6667, 0.3309], ["Ga", 0.3333, 0.1667, 0.3309], ["Ga", 0.5, 0.5, 0.3309], ["Ga", 0.6667, 0.8333, 0.3309], ["Ga", 0.5, 0.0, 0.3309], ["Ga", 0.6667, 0.3333, 0.3309], ["Ga", 0.8333, 0.6667, 0.3309], ["Ga", 0.8333, 0.1667, 0.3309], ["N", 0.1667, 0.6667, 0.3189], ["N", 0.3333, 1.0, 0.3189], ["N", 0.1667, 0.1667, 0.3189], ["N", 0.3333, 0.5, 0.3189], ["N", 0.5, 0.8333, 0.3189], ["N", 0.5, 0.3333, 0.3189], ["N", 0.6667, 0.6667, 0.3189], ["N", 0.8333, 1.0, 0.3189], ["N", 0.6667, 0.1667, 0.3189], ["N", 0.8333, 0.5, 0.3189], ["N", 0.0, 0.8333, 0.3189], ["N", 1.0, 0.3333, 0.3189], ["H", 0.3333, 1.0, 0.2998], ["H", 0.1667, 0.1667, 0.2998], ["H", 0.3333, 0.5, 0.2998], ["H", 0.5, 0.8333, 0.2998], ["H", 0.6667, 0.6667, 0.2998], ["H", 0.6667, 0.1667, 0.2998], ["H", 0.8333, 0.5, 0.2998], ["H", 0.0, 0.8333, 0.2998], ["H", 1.0, 0.3333, 0.2998], ["Ga", 0.0021, 0.5052, 0.9978], ["Ga", 0.1756, 0.8392, 0.0077], ["Ga", 0.0109, 0.0042, 0.9986], ["Ga", 0.1664, 0.336, 0.9987], ["Ga", 0.3434, 0.6942, 0.9999], ["Ga", 0.3181, 0.1557, 0.9988], ["Ga", 0.4937, 0.508, 0.9966], ["Ga", 0.672, 0.8349, 0.0071], ["Ga", 0.484, 0.9781, 0.0001], ["Ga", 0.6505, 0.3222, 0.997], ["Ga", 0.8347, 0.6643, 0.9983], ["Ga", 0.8275, 0.165, 0.9977], ["N", 0.166, 0.6667, 0.0135], ["N", 0.3395, 0.0064, 0.0148], ["N", 0.165, 0.172, 0.0132], ["N", 0.3308, 0.512, 0.0104], ["N", 0.5104, 0.8356, 0.0159], ["N", 0.4892, 0.3338, 0.0094], ["N", 0.6684, 0.6645, 0.0113], ["N", 0.8411, 0.0031, 0.011], ["N", 0.6565, 0.1577, 0.0102], ["N", 0.8262, 0.4926, 0.0099], ["N", 0.001, 0.832, 0.012], ["N", 0.9954, 0.3337, 0.0102], ["Ga", 0.166, 0.6639, 0.0496], ["Ga", 0.3363, 0.0035, 0.0504], ["Ga", 0.1673, 0.1682, 0.0487], ["Ga", 0.333, 0.5014, 0.0473], ["Ga", 0.4995, 0.8335, 0.051], ["Ga", 0.4983, 0.3333, 0.0469], ["Ga", 0.6661, 0.6634, 0.0487], ["Ga", 0.8369, 0.0034, 0.0487], ["Ga", 0.6652, 0.1657, 0.0473], ["Ga", 0.8322, 0.4978, 0.0472], ["Ga", 0.998, 0.8331, 0.0489], ["Ga", 0.9999, 0.3336, 0.0473], ["N", 0.0, 0.5, 0.0606], ["N", 0.1667, 0.8333, 0.0606], ["N", 0.0, 0.0, 0.0606], ["N", 0.1667, 0.3333, 0.0606], ["N", 0.3333, 0.6667, 0.0606], ["N", 0.3333, 0.1667, 0.0606], ["N", 0.5, 0.5, 0.0606], ["N", 0.6667, 0.8333, 0.0606], ["N", 0.5, 0.0, 0.0606], ["N", 0.6667, 0.3333, 0.0606], ["N", 0.8333, 0.6667, 0.0606], ["N", 0.8333, 0.1667, 0.0606], ["Ga", 0.0, 0.5, 0.0973], ["Ga", 0.1667, 0.8333, 0.0973], ["Ga", 0.0, 0.0, 0.0973], ["Ga", 0.1667, 0.3333, 0.0973], ["Ga", 0.3333, 0.6667, 0.0973], ["Ga", 0.3333, 0.1667, 0.0973], ["Ga", 0.5, 0.5, 0.0973], ["Ga", 0.6667, 0.8333, 0.0973], ["Ga", 0.5, 0.0, 0.0973], ["Ga", 0.6667, 0.3333, 0.0973], ["Ga", 0.8333, 0.6667, 0.0973], ["Ga", 0.8333, 0.1667, 0.0973], ["N", 0.1667, 0.6667, 0.1093], ["N", 0.3333, 1.0, 0.1093], ["N", 0.1667, 0.1667, 0.1093], ["N", 0.3333, 0.5, 0.1093], ["N", 0.5, 0.8333, 0.1093], ["N", 0.5, 0.3333, 0.1093], ["N", 0.6667, 0.6667, 0.1093], ["N", 0.8333, 1.0, 0.1093], ["N", 0.6667, 0.1667, 0.1093], ["N", 0.8333, 0.5, 0.1093], ["N", 0.0, 0.8333, 0.1093], ["N", 1.0, 0.3333, 0.1093], ["Ga", 0.1667, 0.6667, 0.1459], ["Ga", 0.3333, 1.0, 0.1459], ["Ga", 0.1667, 0.1667, 0.1459], ["Ga", 0.3333, 0.5, 0.1459], ["Ga", 0.5, 0.8333, 0.1459], ["Ga", 0.5, 0.3333, 0.1459], ["Ga", 0.6667, 0.6667, 0.1459], ["Ga", 0.8333, 1.0, 0.1459], ["Ga", 0.6667, 0.1667, 0.1459], ["Ga", 0.8333, 0.5, 0.1459], ["Ga", 0.0, 0.8333, 0.1459], ["Ga", 1.0, 0.3333, 0.1459], ["N", 0.0, 0.5, 0.1579], ["N", 0.1667, 0.8333, 0.1579], ["N", 0.0, 0.0, 0.1579], ["N", 0.1667, 0.3333, 0.1579], ["N", 0.3333, 0.6667, 0.1579], ["N", 0.3333, 0.1667, 0.1579], ["N", 0.5, 0.5, 0.1579], ["N", 0.6667, 0.8333, 0.1579], ["N", 0.5, 0.0, 0.1579], ["N", 0.6667, 0.3333, 0.1579], ["N", 0.8333, 0.6667, 0.1579], ["N", 0.8333, 0.1667, 0.1579], ["Ga", 0.0, 0.5, 0.1946], ["Ga", 0.1667, 0.8333, 0.1946], ["Ga", 0.0, 0.0, 0.1946], ["Ga", 0.1667, 0.3333, 0.1946], ["Ga", 0.3333, 0.6667, 0.1946], ["Ga", 0.3333, 0.1667, 0.1946], ["Ga", 0.5, 0.5, 0.1946], ["Ga", 0.6667, 0.8333, 0.1946], ["Ga", 0.5, 0.0, 0.1946], ["Ga", 0.6667, 0.3333, 0.1946], ["Ga", 0.8333, 0.6667, 0.1946], ["Ga", 0.8333, 0.1667, 0.1946], ["N", 0.1667, 0.6667, 0.2066], ["N", 0.3333, 1.0, 0.2066], ["N", 0.1667, 0.1667, 0.2066], ["N", 0.3333, 0.5, 0.2066], ["N", 0.5, 0.8333, 0.2066], ["N", 0.5, 0.3333, 0.2066], ["N", 0.6667, 0.6667, 0.2066], ["N", 0.8333, 1.0, 0.2066], ["N", 0.6667, 0.1667, 0.2066], ["N", 0.8333, 0.5, 0.2066], ["N", 0.0, 0.8333, 0.2066], ["N", 1.0, 0.3333, 0.2066], ["H", 0.3333, 1.0, 0.2257], ["H", 0.1667, 0.1667, 0.2257], ["H", 0.3333, 0.5, 0.2257], ["H", 0.5, 0.8333, 0.2257], ["H", 0.6667, 0.6667, 0.2257], ["H", 0.6667, 0.1667, 0.2257], ["H", 0.8333, 0.5, 0.2257], ["H", 0.0, 0.8333, 0.2257], ["H", 1.0, 0.3333, 0.2257], ["O", 0.1919, 0.3698, 0.5623], ["Sr", 0.0278, 0.8115, 0.7003], ["N", 0.6634, 0.4936, 0.5522], ["Sr", 0.4776, 0.3141, 0.5863], ["O", 0.5879, 0.8999, 0.8386], ["La", 0.3412, 0.1129, 0.7138], ["O", 0.8515, 0.6827, 0.9641], ["O", 0.0717, 0.2064, 0.6314], ["O", 0.8504, 0.9494, 0.9134], ["O", 0.8995, 0.8418, 0.8578], ["O", 0.7893, 0.5839, 0.6898], ["O", 0.0786, 0.0244, 0.6776], ["Sr", 0.8832, 0.035, 0.745], ["O", 0.6474, 0.1875, 0.8054], ["O", 0.9764, 0.9732, 0.5645], ["O", 0.4653, 0.6199, 0.7259], ["Sr", 0.825, 0.7061, 0.7665], ["Sr", 0.3241, 0.8603, 0.6447], ["Sr", 0.257, 0.5678, 0.9482], ["O", 0.6536, 0.4468, 0.7683], ["O", 0.2587, 0.8601, 0.7181], ["Sr", 0.0879, 0.4651, 0.6408], ["N", 0.0817, 0.0214, 0.9647], ["O", 0.7532, 0.8645, 0.7779], ["Sr", 0.0577, 0.9778, 0.8917], ["Sr", 0.5146, 0.3544, 0.8076], ["O", 0.9326, 0.5351, 0.8656], ["O", 0.0813, 0.8021, 0.9118], ["La", 0.7782, 0.6054, 0.8727], ["O", 0.7759, 0.9992, 0.6085], ["O", 0.8367, 0.8204, 0.7244], ["N", 0.3423, 0.8335, 0.5503], ["O", 0.4503, 0.373, 0.6317], ["Sr", 0.1363, 0.3906, 0.7601], ["Sr", 0.4553, 0.598, 0.6426], ["La", 0.6306, 0.2234, 0.758], ["N", 0.3835, 0.8377, 0.9723], ["O", 0.0378, 0.5565, 0.9646], ["O", 0.4915, 0.5434, 0.9628], ["Sr", 0.0795, 0.8701, 0.8271], ["O", 0.1051, 0.6748, 0.6701], ["La", 0.7197, 0.1965, 0.6309], ["Sr", 0.7882, 0.3209, 0.8444], ["O", 0.0901, 0.4454, 0.7179], ["N", 0.5299, 0.1171, 0.6589], ["O", 0.9987, 0.183, 0.7835], ["Sr", 0.2586, 0.8586, 0.7634], ["Sr", 0.5811, 0.0688, 0.9462], ["O", 0.2834, 0.4423, 0.8532], ["La", 0.1087, 0.3596, 0.8835], ["Sr", 0.1814, 0.1091, 0.7769], ["Sr", 0.1534, 0.9017, 0.5796], ["Sr", 0.813, 0.4713, 0.9399], ["O", 0.6204, 0.4183, 0.8483], ["Sr", 0.3772, 0.3087, 0.9428], ["Sr", 0.4451, 0.4188, 0.7475], ["O", 0.6165, 0.2897, 0.9627], ["O", 0.2573, 0.4844, 0.6721], ["La", 0.8441, 0.4722, 0.583], ["O", 0.6869, 0.5459, 0.912], ["N", 0.2669, 0.1407, 0.8269], ["N", 0.5838, 0.2377, 0.7132], ["O", 0.7253, 0.7362, 0.6528], ["La", 0.6187, 0.0496, 0.6955], ["N", 0.8168, 0.42, 0.6464], ["O", 0.1808, 0.5447, 0.9076], ["N", 0.1891, 0.2341, 0.9051], ["O", 0.3026, 0.6602, 0.619], ["O", 0.412, 0.8363, 0.7911], ["La", 0.5773, 0.348, 0.6689], ["O", 0.3883, 0.1215, 0.7587], ["La", 0.2443, 0.1556, 0.6432], ["Sr", 0.1612, 0.702, 0.8809], ["O", 0.1761, 0.333, 0.9643], ["La", 0.9961, 0.1418, 0.9404], ["La", 0.1328, 0.2732, 0.6941], ["O", 0.2502, 0.7974, 0.8396], ["Sr", 0.388, 0.6605, 0.8244], ["N", 0.2327, 0.0637, 0.9671], ["La", 0.4476, 0.9867, 0.8254], ["La", 0.218, 0.5861, 0.5779], ["Sr", 0.8746, 0.0015, 0.652], ["La", 0.8941, 0.6565, 0.646], ["O", 0.856, 0.1696, 0.6818], ["O", 0.8305, 0.176, 0.5606], ["O", 0.6677, 0.0376, 0.7406], ["Sr", 0.3918, 0.2973, 0.869], ["O", 0.1831, 0.2199, 0.7346], ["Sr", 0.5421, 0.8001, 0.7593], ["O", 0.012, 0.412, 0.5988], ["Sr", 0.7786, 0.0427, 0.807], ["Sr", 0.7684, 0.968, 0.87], ["Sr", 0.6969, 0.721, 0.9381], ["La", 0.7808, 0.8119, 0.5874], ["La", 0.1043, 0.8176, 0.9521], ["O", 0.3204, 0.1302, 0.561], ["O", 0.0627, 0.8543, 0.781], ["La", 0.0043, 0.1992, 0.587], ["O", 0.6331, 0.812, 0.5591], ["N", 0.034, 0.6022, 0.5576], ["Sr", 0.8844, 0.4207, 0.6943], ["N", 0.3266, 0.426, 0.7899], ["O", 0.2097, 0.9623, 0.6224], ["O", 0.5036, 0.8031, 0.6803], ["O", 0.3493, 0.2743, 0.6854], ["O", 0.8049, 0.1332, 0.9636], ["La", 0.2844, 0.6567, 0.7002], ["Sr", 0.6045, 0.01, 0.5758], ["La", 0.1574, 0.2781, 0.8216], ["O", 0.9262, 0.195, 0.8477], ["O", 0.6387, 0.2327, 0.5948], ["O", 0.8895, 0.6873, 0.6024], ["La", 0.6604, 0.7003, 0.6972]]}, "definitions": "The barrier for holes is the channel's valence edge less the insulator's, and that for electrons is the insulator's conduction edge less the channel's. By our own rule, the glass's valence edge passes over one filled level for every 20 anions, which in oxides usually puts it 0.2 to 0.7 eV under the highest, and with nitrogen can put it further. Its conduction edge passes over up to as many empty levels that are spread over fewer than ten atoms.", "run_times": ["r²SCAN and HSE06 on the channel's crystal (4 atoms): 11 s on 16 vCPUs (Intel Xeon).", "melt, quench and vibrations of the glass with PET-MAD, 6 runs (94 atoms): 2,348 to 2,632 s each on 4 vCPUs (AMD EPYC).", "r²SCAN relaxation of the glass in the DFT code, 6 runs (94 atoms): 159 to 2,312 s each on 16 vCPUs (AMD EPYC, Intel Xeon).", "levels of the glass in the DFT code, once with HSE06 and twice with dielectric-dependent PBE0, 6 runs (94 atoms): 285 to 1,768 s each on 16 vCPUs (AMD EPYC, Intel Xeon).", "melt and quench of the insulator on the channel with PET-MAD, 10 runs (281 atoms): 845 to 4,415 s each on 16 vCPUs (AMD EPYC, Intel Xeon).", "r²SCAN relaxation of the stack in the DFT code, 10 runs (371 atoms): 680 to 1,372 s each on 16 vCPUs (AMD EPYC, Intel Xeon)."]}